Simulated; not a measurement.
{"series": "Core levels after adsorption of the compounds MEt3 on bare amorphous InGaZnO₄", "what_changes": "the central atom M", "about": "These values are gathered from the members' own records, and the series may have further members that aren't given here. A pair of members is compared in the methods that have both. The methods disagree on it if two put it in opposite orders, each by more than any stated margin, and it's otherwise too close to tell if one is within that margin. Signs are counted likewise. A percentage is null where the mean size is within the margin. Agreement between methods doesn't show that they're right.", "quantities": [{"quantity": "shift of the named atom's line from the free molecule's, in eV", "methods_and_checks": ["Plane-wave PAW DFT in VASP 6.6.1, as the difference of total energies with and without a core hole, corrected on a surface for the hole's periodic images. Each functional takes the same structure, which r²SCAN+rVV10 in our DFT code relaxed, mostly from a learned potential's proposal. Each element's binding energies are tied to one measured line, so the functionals' agreement on their size shows little, and it's their changes between members that test them. The runs have a frozen core, and on our test molecules r²SCAN's 2p shifts of Al, Si, P and S were on average 6 to 7% larger than all-electron PySCF's, by up to 0.6 eV, and some metals' were off by as large a share or more. A small shift whose initial- and final-state parts nearly cancel can be off by a larger one. A member with unlike atoms of an element gives the sort that its note names. Unless the quantity names an element, that atom can be of another element from one member to the next, as the one that binds comes first. Outside metals each face has its own zero, its vacuum level, so a change of binding energy between faces includes that of their potentials, and spectra wouldn't show it as it stands. Members can differ in their site and coverage, and their own records have the known errors."], "members": [{"member": "AlEt3", "note": "2p3/2 of Al in AlEt3, bonded to 3 C, and to O of the surface; counted from free AlEt3's Al bonded to 3 C; its sort is unchecked against measurements", "r²SCAN": -0.2, "HSE06": -0.19, "PBEsol": -0.34}, {"member": "GaEt3", "note": "2p3/2 of Ga in GaEt3, bonded to 2 C, and to O of the surface; counted from free GaEt3's Ga bonded to 3 C; its own record has a doubt; its sort is unchecked against measurements", "r²SCAN": 0.22, "HSE06": 0.29, "PBEsol": 0.1}, {"member": "InEt3", "note": "3d5/2 of In in InEt3, bonded to 3 C, and to O of the surface; counted from free InEt3's In bonded to 3 C; its sort is unchecked against measurements", "r²SCAN": -0.6, "HSE06": -0.58, "PBEsol": -0.65}], "agreement": {"margin": 0.1, "all methods": {"on_each_member's_sign": {"agree": 2, "disagree": 0, "too_close_to_tell": 1}, "on_each_pair's_order": {"agree": 3, "disagree": 0}}, "HSE06 against r²SCAN": {"on_each_member's_sign": {"agree": 3, "disagree": 0}, "on_each_pair's_order": {"agree": 3, "disagree": 0}, "mean_difference": 0.0333, "mean_absolute_difference_as_percent_of_the_mean_size": 9.8, "mean_absolute_difference_in_changes_between_members_as_percent_of_their_mean_size": 7.3}, "PBEsol against r²SCAN": {"on_each_member's_sign": {"agree": 2, "disagree": 0, "too_close_to_tell": 1}, "on_each_pair's_order": {"agree": 3, "disagree": 0}, "mean_difference": -0.103, "mean_absolute_difference_as_percent_of_the_mean_size": 30.4, "mean_absolute_difference_in_changes_between_members_as_percent_of_their_mean_size": 11.0}}}, {"quantity": "C 1s binding energy from the clean face's vacuum level, in eV", "methods_and_checks": ["Plane-wave PAW DFT in VASP 6.6.1, as the difference of total energies with and without a core hole, corrected on a surface for the hole's periodic images. Each functional takes the same structure, which r²SCAN+rVV10 in our DFT code relaxed, mostly from a learned potential's proposal. Each element's binding energies are tied to one measured line, so the functionals' agreement on their size shows little, and it's their changes between members that test them. The runs have a frozen core, and on our test molecules r²SCAN's 2p shifts of Al, Si, P and S were on average 6 to 7% larger than all-electron PySCF's, by up to 0.6 eV, and some metals' were off by as large a share or more. A small shift whose initial- and final-state parts nearly cancel can be off by a larger one. A member with unlike atoms of an element gives the sort that its note names. Unless the quantity names an element, that atom can be of another element from one member to the next, as the one that binds comes first. Outside metals each face has its own zero, its vacuum level, so a change of binding energy between faces includes that of their potentials, and spectra wouldn't show it as it stands. Members can differ in their site and coverage, and their own records have the known errors."], "members": [{"member": "AlEt3", "note": "1s of C in AlEt3, bonded to 2 H, C and Al, and to Zn of the surface; its sort is unchecked against measurements", "r²SCAN": 290.18, "HSE06": 290.24, "PBEsol": 290.21}, {"member": "GaEt3", "note": "1s of C in GaEt3, bonded to 2 H and C, and to Zn of the surface; its own record has a doubt; its sort is unchecked against measurements", "r²SCAN": 289.98, "HSE06": 290.05, "PBEsol": 290.04}, {"member": "InEt3", "note": "1s of C in InEt3, bonded to 2 H, C and In, and to Zn of the surface; its sort is unchecked against measurements", "r²SCAN": 289.63, "HSE06": 289.7, "PBEsol": 289.69}], "agreement": {"margin": 0.1, "all methods": {"on_each_member's_sign": {"agree": 3, "disagree": 0}, "on_each_pair's_order": {"agree": 3, "disagree": 0}}, "HSE06 against r²SCAN": {"on_each_member's_sign": {"agree": 3, "disagree": 0}, "on_each_pair's_order": {"agree": 3, "disagree": 0}, "mean_difference": 0.0667, "mean_absolute_difference_as_percent_of_the_mean_size": 0.0, "mean_absolute_difference_in_changes_between_members_as_percent_of_their_mean_size": 1.8}, "PBEsol against r²SCAN": {"on_each_member's_sign": {"agree": 3, "disagree": 0}, "on_each_pair's_order": {"agree": 3, "disagree": 0}, "mean_difference": 0.05, "mean_absolute_difference_as_percent_of_the_mean_size": 0.0, "mean_absolute_difference_in_changes_between_members_as_percent_of_their_mean_size": 5.5}}}, {"quantity": "shift from the substrate's own line, of a surface atom that the species has changed, in eV", "methods_and_checks": ["Plane-wave PAW DFT in VASP 6.6.1, as the difference of total energies with and without a core hole, corrected on a surface for the hole's periodic images. Each functional takes the same structure, which r²SCAN+rVV10 in our DFT code relaxed, mostly from a learned potential's proposal. Each element's binding energies are tied to one measured line, so the functionals' agreement on their size shows little, and it's their changes between members that test them. The runs have a frozen core, and on our test molecules r²SCAN's 2p shifts of Al, Si, P and S were on average 6 to 7% larger than all-electron PySCF's, by up to 0.6 eV, and some metals' were off by as large a share or more. A small shift whose initial- and final-state parts nearly cancel can be off by a larger one. A member with unlike atoms of an element gives the sort that its note names. Unless the quantity names an element, that atom can be of another element from one member to the next, as the one that binds comes first. Outside metals each face has its own zero, its vacuum level, so a change of binding energy between faces includes that of their potentials, and spectra wouldn't show it as it stands. Members can differ in their site and coverage, and their own records have the known errors."], "members": [{"member": "AlEt3", "note": "1s of surface O bonded to 3 Zn, and to Al of the species; its sort is unchecked against measurements", "r²SCAN": 0.62, "HSE06": 0.57, "PBEsol": 0.61}, {"member": "GaEt3", "note": "1s of surface O bonded to 3 Zn, and to Ga of the species; its own record has a doubt; its sort is unchecked against measurements", "r²SCAN": 0.39, "HSE06": 0.36, "PBEsol": 0.43}, {"member": "InEt3", "note": "2p3/2 of surface Zn bonded to 3 O, and to C of the species; its sort is unchecked against measurements", "r²SCAN": 0.14, "HSE06": 0.15, "PBEsol": 0.15}], "agreement": {"margin": 0.1, "all methods": {"on_each_member's_sign": {"agree": 3, "disagree": 0}, "on_each_pair's_order": {"agree": 3, "disagree": 0}}, "HSE06 against r²SCAN": {"on_each_member's_sign": {"agree": 3, "disagree": 0}, "on_each_pair's_order": {"agree": 3, "disagree": 0}, "mean_difference": -0.0233, "mean_absolute_difference_as_percent_of_the_mean_size": 7.8, "mean_absolute_difference_in_changes_between_members_as_percent_of_their_mean_size": 12.5}, "PBEsol against r²SCAN": {"on_each_member's_sign": {"agree": 3, "disagree": 0}, "on_each_pair's_order": {"agree": 3, "disagree": 0}, "mean_difference": 0.0133, "mean_absolute_difference_as_percent_of_the_mean_size": 5.2, "mean_absolute_difference_in_changes_between_members_as_percent_of_their_mean_size": 10.4}}}]}